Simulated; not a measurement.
{"material": "amorphous Al₇₁Nb₂₉ oxide", "nominal_atomic_percent": {"Al": 25.45, "Nb": 10.39, "O": 64.16}, "how_its_cells_were_made": "The learned potential PET-MAD-S 1.6 cooled 6 melts of about 100 atoms (starting temperature 3200 to 3800 K) at 70 to 85 K/ps, with its pressure corrected to DFT's, to 45% of their starting temperature, and then to 300 K in a few ps. VASP, in r²SCAN+rVV10 without spin, then relaxed each glass's atoms and volume at 0 K. Springs kept the hot anions from pairing. So fast a quench leaves more disorder than a real glass has, and the composition may really crystallise or unmix.", "cell": "Number 3 of 6. One cell's values scatter about the glass's.", "atoms_in_the_cell": {"Al": 26, "Nb": 10, "O": 64}, "structure": {"method": "A learned potential's quench, last relaxed in r²SCAN+rVV10 by our DFT code.", "cubic_cell_side_angstrom": 10.341, "positions_angstrom": {"Al": [[6.95, 7.17, 0.02], [9.74, 5.42, 9.72], [2.22, 9.8, 10.18], [7.04, 2.01, 9.33], [4.51, 5.18, 3.94], [4.06, 5.3, 9.82], [5.33, 2.94, 1.21], [8.65, 7.92, 7.86], [6.58, 3.7, 3.73], [8.05, 2.73, 6.3], [9.39, 10.3, 10.13], [7.91, 4.38, 1.11], [3.84, 1.82, 8.45], [4.7, 0.79, 3.09], [0.05, 2.64, 1.31], [2.73, 2.4, 0.84], [1.66, 1.11, 3.65], [9.93, 2.57, 8.63], [1.63, 4.32, 4.57], [6.08, 9.71, 8.9], [3.12, 5.22, 7.13], [1.49, 6.97, 8.81], [9.2, 5.1, 4.07], [10.17, 5.22, 6.76], [6.76, 6.85, 3.42], [8.92, 7.73, 4.81]], "Nb": [[4.56, 7.82, 1.51], [6.9, 9.97, 1.61], [6.09, 5.41, 6.68], [3.81, 2.07, 5.56], [1.62, 5.5, 1.78], [6.12, 9.54, 5.42], [8.76, 0.99, 4.0], [10.23, 10.34, 6.72], [0.23, 8.78, 2.3], [3.17, 8.86, 7.11]], "O": [[4.85, 3.32, 4.53], [5.12, 9.45, 2.69], [0.39, 4.51, 3.32], [9.57, 9.62, 8.48], [5.53, 4.26, 2.37], [1.44, 1.78, 2.02], [6.44, 5.35, 4.54], [7.52, 6.46, 7.2], [7.56, 0.46, 10.04], [8.57, 0.97, 6.03], [1.54, 4.86, 6.24], [4.48, 8.71, 5.66], [5.62, 9.29, 0.31], [6.56, 3.65, 6.72], [7.38, 8.27, 9.1], [3.28, 0.71, 4.16], [9.2, 4.0, 5.74], [6.76, 7.72, 1.76], [9.08, 8.67, 6.32], [4.9, 6.8, 3.15], [4.92, 5.38, 8.16], [2.8, 5.02, 3.44], [3.11, 8.81, 0.99], [2.13, 2.66, 4.78], [3.59, 0.73, 7.01], [6.26, 1.4, 2.0], [9.83, 6.31, 5.36], [9.52, 9.15, 3.84], [3.57, 3.2, 7.25], [9.56, 4.08, 0.65], [4.27, 5.56, 5.74], [7.53, 2.44, 4.53], [2.56, 7.1, 7.08], [5.49, 1.29, 8.89], [4.0, 1.95, 1.93], [6.61, 9.81, 7.13], [10.01, 1.68, 10.15], [8.75, 9.42, 1.33], [3.25, 6.11, 1.11], [1.96, 8.7, 8.86], [0.72, 6.38, 0.13], [6.84, 3.25, 0.23], [1.53, 9.74, 3.0], [0.5, 1.54, 7.55], [0.6, 9.66, 0.53], [5.45, 0.92, 4.86], [1.62, 3.82, 0.84], [1.51, 9.56, 6.28], [8.06, 5.84, 0.02], [2.75, 1.17, 9.8], [7.33, 10.1, 3.6], [7.02, 7.93, 4.84], [0.91, 7.07, 2.62], [10.06, 6.71, 8.19], [8.05, 4.26, 2.84], [4.11, 3.51, 10.28], [2.55, 5.5, 8.87], [10.12, 4.29, 8.38], [0.23, 0.97, 4.7], [9.22, 1.78, 2.42], [8.54, 6.65, 3.36], [4.51, 8.97, 8.39], [8.24, 2.42, 8.13], [5.27, 6.61, 0.05]]}}, "density": {"method": "The volume that VASP's r²SCAN+rVV10 gave after the learned potential's quench.", "known_error": "It was 4% from the measured density (root mean square) in 45 oxide glasses and dense films.", "g_per_cm3": 3.99}, "thermal_conductivity": {"method": "Calculated by the harmonic theory of Allen and Feldman, in r²SCAN+rVV10 without spin, by our plane-wave PAW DFT code. That relaxed the cell's atoms again at its volume, to 0.003 eV/Å, and found its force constants by perturbation theory, at 500 eV and Γ. They were interpolated to 4×4×4 wavevectors, with the long-ranged forces of the Born charges. A mode's diffusivity sums its couplings to the others by the heat flux, and we gave that sum's delta function a Gaussian's standard deviation of 1.4 meV, which is four spacings of the lower half of the modes. The modes have Bose–Einstein statistics, and the structure is frozen at every temperature. Anharmonicity, the long free paths of sound waves, any electrons' heat and a film's interfaces are left out.", "known_error": "It usually reads low, and it failed its check on films. For about 55 bulk oxide glasses at room temperature, it gave a median 0.8 of the measured value, and 0.65 to 1.1 for eight in ten. About a quarter of those were measured as diffusivities, which we multiplied by our own heat capacities. For 19 oxide and nitride films the median was 0.8 too, but that range was 0.5 to 1.6, and it predicted the changes between one laboratory's films no better than assuming none. In–Zn and In–Ga–Zn oxides read 0.45 to 0.75, and no oxide of Hf or Zr could be checked. Other temperatures are nearly unchecked, and the cold values can be much lower still, as Si₃N₄'s was at 100 K.", "at_300_k_w_per_m_k": 1.23, "along_x_y_and_z_at_300_k_w_per_m_k": [1.31, 1.13, 1.26], "by_temperature_w_per_m_k": {"100 K": 0.485, "150 K": 0.755, "200 K": 0.963, "250 K": 1.12, "300 K": 1.23, "400 K": 1.38, "500 K": 1.46, "600 K": 1.51}}, "dielectric_response": {"method": "Perturbation theory in r²SCAN+rVV10 by our DFT code, on a shifted 2×2×2 mesh, with the ions' part from the harmonic modes at Γ. One soft mode can dominate that part in a cell.", "known_error": "These weren't themselves checked against measurements. In 356 oxide cells both constants were a median 2% above those of a method in VASP, whose static constant erred by about 25% against measured oxides. That one was 1.6 to 1.8 times too high for five of nine films with much La or Zr, and only 0.4 to 0.6 of the four highest measured constants, those of Nb₂O₅, SrTa₂O₆, LaLuO₃ and a bismuth borate.", "electronic_dielectric_constant": 3.65, "static_dielectric_constant": 13.1, "mean_born_charges_e": {"Al": 3.05, "Nb": 5.33, "O": -2.07}}, "run_times": ["r²SCAN+rVV10 relaxation, perturbation theory with a field and Allen–Feldman sums in our DFT code (100 atoms): 351 s on 16 vCPUs (AMD EPYC)."]}